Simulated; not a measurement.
{"formula": "SrLaPd2P2", "space_group": "P6_3/mmc", "property": "orbital make-up of the electronic states", "method": {"name": "r²SCAN, with Löwdin's projections of the states", "program": "our DFT code", "known_error": "In our tests on 61 crystals, our DFT code and VASP agreed within 0.05 eV on a centre and 1 point on a share nine times in ten, but another choice of orbitals often changes a share by 10 to 60% of itself, and typically moves a centre by 0.1 eV, or by 0.3 for an early metal's d and 0.7 for a metal's p."}, "notes": ["Our DFT code projects the states on free atoms' orbitals, made orthogonal by Löwdin's method, and our own script averages over energy, so counts and shares are approximate.", "A shell's centre is the mean energy of the middle 80% of its filled states, over all its element's atoms, and its marks are the means around their 10% and 90% points. Its count includes its share of the bonds, so a formally empty shell has one too.", "Energies are from the Fermi level, and states are counted down to −12 eV, or −17 for La 5d and P 3p. A shell may have gaps between its marks, so its centre is a mean and needn't be a level. Weight in a distant band can pull a mark far out, and the centre too.", "Densities of states are of both spins, and are converged to about 5%, except beside narrow peaks and in dips. Those at the Fermi level are averaged over about 0.1 eV, so beside a steep edge they take in its tail.", "The rest of the states lies in shells that aren't named, such as most elements' outer s, or in no orbital, as between the atoms. Most metals' empty p shells aren't projected on, so their neighbours' counts and shares take in part of that weight.", "The empty d shell of Sr is projected on for the shares, and not for the counts.", "The d shells of Sr and La are wide enough to take in part of the neighbours' states, so their weight in the filled states and at the Fermi level can be too high.", "The f shell of La is empty in the free atom, so its count is mixed in from other states, and its weight in the filled states and at the Fermi level depends much on the projection."], "structure": {"cell": {"a": 4.203, "c": 16.958}, "sites": [["Sr", "2a", 0, 0, 0], ["La", "2b", 0, 0, 0.25], ["Pd", "4f", "1/3", "2/3", 0.1281], ["P", "4f", "1/3", "2/3", 0.6292]], "relaxed_in": "r²SCAN", "starting_structure": "a calculated one, made by putting other elements into a structure from the Materials Project or the Crystallography Open Database and relaxing it with the learned potential PET-OMat"}, "values": {"filled_shells": {"La 5d": {"electrons_per_atom": 2.0, "centre_eV": null, "lower_mark_eV": null, "upper_mark_eV": -0.7}, "La 4f": {"electrons_per_atom": 0.2, "centre_eV": -1.86, "lower_mark_eV": -4.9, "upper_mark_eV": -0.4}, "Pd 4d": {"electrons_per_atom": 9.3, "centre_eV": -3.26, "lower_mark_eV": -4.8, "upper_mark_eV": -1.5}, "P 3p": {"electrons_per_atom": 4.1, "centre_eV": -2.88, "lower_mark_eV": -5.0, "upper_mark_eV": -0.6}}, "states_at_the_fermi_level_per_eV_per_atom": 0.22, "mean_states_per_eV_per_atom_in_ranges_from_the_fermi_level": {"−1.5 to 0 eV": 0.68, "−0.3 to 0 eV": 0.28, "0 to 0.3 eV": 0.21, "0 to 1.5 eV": 0.31}, "shares_at_the_fermi_level_percent": {"P 3p": 38, "Pd 4d": 28, "La 5d": 15, "Sr 4d": 7, "La 4f": 3, "the rest": 9}, "states_at_the_fermi_level_per_eV_per_atom_of_its_element": {"Sr 4d": 0.098, "La 5d": 0.2, "La 4f": 0.04, "Pd 4d": 0.18, "P 3p": 0.25}}, "ground_state": {"method": "r²SCAN", "program": "our DFT code", "energy_above_hull_meV_per_atom": 9, "magnetic_order": "none"}, "notes_on_the_results": {"notes": ["Part of La 5d lies far down, among the s bands, which pull its lower mark down to −8.2 eV, and can pull its centre too, which comes out at −2.84 eV, so neither is given as a value.", "Within 1.5 eV of the Fermi level the density of states, per eV and atom and averaged over about 0.1 eV, is highest (1.21) at −0.95 eV. It stays above half of that from −1.18 to −0.48 eV. Within 1.5 eV of the Fermi level it is lowest (0.17) at +0.60 eV.", "The remaining notes are on the crystal's structure and ground state.", "The crystal lies 9 meV per atom above another structure of this formula, one from Alexandria in space group P-3m1."]}, "run_times": {"this_property": ["Our DFT code, r²SCAN single point with density of states, 2 runs (12 atoms, 300 k-points, 1,296-point k-mesh for the density of states): 33 to 34 s each on 16 vCPUs (Intel Xeon).", "Of these, the runs added for the analysis of the shells (methods run: r²SCAN) used 9.1 vCPU-minutes.", "Of these, the runs added for the analysis of the Fermi level (methods run: r²SCAN) used 8.8 vCPU-minutes.", "A calculation may also rest on runs that weren't added for it."]}}